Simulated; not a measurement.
{"material": "amorphous Ti₄₂Ta₂₃Zr₁₉Al₁₆ oxide", "family": "amorphous high-κ oxides", "design": {"base": "Ti", "second": "Zr", "second_percent": 19, "third": "Al", "third_percent": 16, "fourth": "Ta", "fourth_percent": 23, "nitrogen": 0}, "nominal_atomic_percent": {"Al": 5.27, "O": 67.05, "Ta": 7.58, "Ti": 13.84, "Zr": 6.26}, "method": "One cell of this glass, which learned potentials quenched from the melt and DFT then relaxed. One cell's values scatter about the glass's. Springs kept the hot anions from pairing. So fast a quench leaves more disorder than a real glass has, and the composition may really crystallise or unmix. VASP then calculated the cells in r²SCAN+rVV10 at one k-point, without spin. A cell counts as relaxed if no force is over 0.15 eV/Å. A learned potential proposes how the ions follow a strain or a field, and directions in which it slides are pinned. That can leave one cell's modulus a fifth too high. The moduli are Voigt's averages, an upper bound. Neighbours are counted within 1.32 times the cation's usual distance to its three nearest anions, and their means are over the cations. The mean bond length averages each kind of bond's median. The formation energy is from the elements' crystals and molecules, whose runs had their own cutoff and k-meshes, with no correction. The electrons' responses are plain r²SCAN's. The spectrum is of independent electrons on a finer mesh, with the empty bands raised by HSE06's shift. Tauc's line is fitted where α is 30,000 to 200,000 per cm, and no gap is given where it ends well below the cells' lowest transitions. The index is at 633 nm, from ε∞ in a finite field, with that spectrum's dispersion.", "check_against_measurements": {"summary": "Against measurements on dense films and bulk glasses of oxides and oxynitrides, this method's mean error, and its root-mean-square error in a change, were: density 1% low and 5% (45 cases); Young's modulus 18% low and 21% (29 cases); index 1% high and 3% (34 cases); dielectric constant κ 3% low and 37% (76 cases); Tauc gap 13% low and 23% (31 cases, and 1 with no value). Over amorphous materials of all sorts, they were 1% high and 2% for 50 bond lengths, and 1% high and 13% for 53 coordination numbers. No formation energy or thermal conductivity was compared.", "properties": {"density": {"bar": "met", "least_change_taken_as_resolved": "12%"}, "Young's modulus": {"bar": "missed, with an error in a change of 21% (23% among films), against a bar of 11% and 64% for predicting no change", "least_change_taken_as_resolved": "26%"}, "refractive index": {"bar": "missed, with an error in a change of 4.1% among films, against a bar of 3.5% and 19% for predicting no change", "least_change_taken_as_resolved": "7%"}, "dielectric constant κ": {"bar": "missed, with an error in a change of 37% (45% among films), against a bar of 15% and 90% for predicting no change", "least_change_taken_as_resolved": "57%"}, "Tauc gap": {"bar": "missed, with an error in a change of 23%, against a bar of 9% and 39% for predicting no change", "least_change_taken_as_resolved": "26%"}, "mean bond length": {"bar": "missed, with an error in a change of 2.7% among films, against a bar of 2% and 22% for predicting no change", "least_change_taken_as_resolved": "4%"}, "mean coordination number": {"bar": "missed, with an error in a change of 13% (15% among films), against a bar of 10% and 69% for predicting no change", "least_change_taken_as_resolved": "17%"}}}, "atoms_in_the_cell": {"Al": 5, "O": 65, "Ta": 7, "Ti": 14, "Zr": 6}, "density_g_per_cm3": 5.317, "youngs_modulus_gpa": 125.36, "mean_coordination": 5.875, "mean_bond_length_angstrom": 1.984, "formation_energy_ev_per_atom": -3.283, "static_dielectric_constant": 21.074, "refractive_index": 2.203, "tauc_gap_ev": 4.287, "bulk_modulus_gpa": 113.234, "shear_modulus_gpa": 47.648, "electronic_dielectric_constant": 4.633, "hse06_gap_between_levels_at_gamma_ev": 4.331, "failures": [], "structure_from_the_learned_potential": {"cubic_cell_side_angstrom": 10.482, "positions_angstrom": {"Al": [[1.382, 9.824, 7.412], [5.471, 4.609, 4.074], [2.695, 4.773, 5.16], [4.158, 6.833, 2.939], [4.13, 6.594, 6.316]], "O": [[6.109, 2.708, 0.185], [2.62, 2.246, 3.863], [2.338, 7.205, 2.987], [4.222, 8.558, 0.004], [1.352, 4.897, 1.435], [1.581, 8.731, 8.8], [5.851, 3.668, 2.584], [8.359, 1.428, 9.68], [6.212, 9.542, 4.401], [3.649, 4.893, 3.549], [5.9, 6.297, 3.497], [8.761, 8.942, 3.368], [1.176, 4.605, 3.957], [10.009, 2.871, 7.156], [6.813, 5.339, 0.794], [7.52, 8.129, 1.454], [0.078, 10.447, 2.138], [6.816, 4.103, 5.106], [6.006, 7.136, 9.483], [5.027, 0.959, 8.852], [4.136, 7.671, 4.848], [9.477, 9.806, 10.268], [8.659, 8.572, 7.598], [7.418, 0.923, 7.455], [4.904, 0.862, 6.02], [7.523, 1.463, 4.2], [1.802, 3.579, 6.152], [8.055, 6.116, 7.562], [10.336, 0.277, 7.761], [7.737, 3.731, 8.385], [10.233, 1.927, 4.3], [2.244, 0.937, 7.373], [3.678, 7.122, 7.971], [0.17, 7.138, 4.334], [5.872, 9.08, 6.844], [5.111, 8.378, 2.432], [3.273, 9.928, 3.971], [2.183, 6.261, 9.674], [1.005, 2.285, 1.974], [5.039, 1.157, 3.054], [4.423, 4.851, 5.817], [5.846, 0.021, 1.012], [9.253, 5.418, 10.12], [0.576, 3.913, 9.139], [2.845, 2.887, 8.634], [2.745, 0.188, 1.666], [0.068, 7.63, 1.435], [2.314, 6.36, 5.978], [3.466, 3.415, 1.148], [8.618, 3.032, 1.403], [4.431, 4.852, 9.65], [8.607, 10.208, 5.521], [2.92, 9.239, 6.463], [7.022, 9.351, 9.295], [9.535, 4.997, 5.59], [8.308, 0.525, 1.996], [0.78, 1.48, 9.848], [9.251, 5.633, 2.589], [5.815, 6.579, 6.837], [0.649, 8.34, 6.522], [7.768, 7.347, 5.078], [0.801, 10.026, 4.427], [0.104, 6.14, 7.786], [5.46, 3.039, 7.619], [4.258, 6.12, 1.251]], "Ta": [[1.719, 0.72, 3.175], [9.311, 8.993, 1.468], [6.692, 2.147, 8.931], [0.602, 6.2, 2.677], [6.94, 7.991, 3.546], [6.874, 7.842, 7.898], [0.062, 3.464, 5.437]], "Ti": [[8.767, 10.312, 8.481], [4.38, 10.18, 2.291], [8.465, 4.833, 1.161], [9.507, 4.782, 8.484], [5.213, 4.501, 0.888], [1.738, 7.178, 8.031], [4.082, 6.852, 9.833], [4.474, 9.578, 5.606], [6.027, 8.805, 0.275], [4.033, 1.723, 7.648], [6.952, 0.479, 5.636], [9.17, 0.358, 3.931], [1.027, 2.157, 8.239], [2.306, 3.558, 2.56]], "Zr": [[9.519, 7.042, 6.149], [6.631, 1.79, 2.075], [1.926, 8.256, 4.796], [2.411, 4.289, 10.054], [9.863, 1.495, 0.784], [6.524, 4.674, 6.877]]}}, "structure_relaxed_by_dft": {"cubic_cell_side_angstrom": 10.455, "positions_angstrom": {"Al": [[1.383, 9.821, 7.367], [5.455, 4.576, 4.073], [2.667, 4.732, 5.172], [4.152, 6.801, 2.956], [4.093, 6.569, 6.325]], "O": [[6.092, 2.706, 0.192], [2.624, 2.237, 3.883], [2.337, 7.176, 2.976], [4.203, 8.551, 0.061], [1.348, 4.866, 1.44], [1.587, 8.755, 8.78], [5.845, 3.658, 2.578], [8.339, 1.42, 9.666], [6.201, 9.529, 4.371], [3.634, 4.872, 3.557], [5.893, 6.258, 3.503], [8.747, 8.883, 3.358], [1.159, 4.585, 3.962], [9.926, 2.874, 7.117], [6.797, 5.331, 0.76], [7.506, 8.095, 1.431], [0.107, 10.391, 2.135], [6.787, 4.051, 5.116], [5.959, 7.143, 9.461], [5.02, 0.939, 8.834], [4.129, 7.633, 4.839], [9.498, 9.8, 10.226], [8.656, 8.563, 7.584], [7.422, 0.918, 7.435], [4.909, 0.856, 5.984], [7.513, 1.443, 4.176], [1.743, 3.553, 6.162], [8.017, 6.112, 7.575], [10.33, 0.322, 7.727], [7.707, 3.723, 8.378], [10.198, 1.917, 4.259], [2.245, 0.954, 7.309], [3.628, 7.099, 7.973], [0.165, 7.121, 4.319], [5.87, 9.065, 6.813], [5.111, 8.341, 2.443], [3.255, 9.887, 3.934], [2.157, 6.266, 9.701], [1.027, 2.266, 1.972], [5.017, 1.141, 3.019], [4.394, 4.822, 5.826], [5.869, 0.017, 0.999], [9.255, 5.348, 10.106], [0.619, 3.965, 9.008], [2.867, 2.887, 8.595], [2.739, 0.2, 1.636], [0.083, 7.598, 1.411], [2.289, 6.339, 5.963], [3.464, 3.389, 1.149], [8.616, 3.001, 1.418], [4.406, 4.866, 9.623], [8.591, 10.154, 5.515], [2.918, 9.217, 6.428], [7.031, 9.331, 9.268], [9.464, 5.012, 5.58], [8.312, 0.485, 1.991], [0.79, 1.583, 9.803], [9.208, 5.625, 2.586], [5.769, 6.556, 6.849], [0.648, 8.347, 6.505], [7.702, 7.373, 5.126], [0.786, 10.013, 4.442], [0.071, 6.178, 7.769], [5.443, 3.012, 7.602], [4.254, 6.098, 1.263]], "Ta": [[1.731, 0.706, 3.178], [9.286, 8.969, 1.447], [6.68, 2.12, 8.915], [0.598, 6.194, 2.661], [6.922, 7.961, 3.535], [6.861, 7.82, 7.875], [0.01, 3.474, 5.392]], "Ti": [[8.763, 10.291, 8.458], [4.369, 10.14, 2.231], [8.439, 4.801, 1.161], [9.47, 4.766, 8.435], [5.214, 4.474, 0.888], [1.704, 7.184, 8.041], [4.03, 6.843, 9.847], [4.478, 9.557, 5.57], [6.025, 8.766, 0.259], [4.019, 1.717, 7.636], [6.944, 0.484, 5.614], [9.177, 0.325, 3.927], [1.014, 2.185, 8.149], [2.31, 3.538, 2.564]], "Zr": [[9.485, 7.063, 6.124], [6.632, 1.766, 2.068], [1.927, 8.227, 4.788], [2.401, 4.267, 10.026], [9.869, 1.477, 0.78], [6.475, 4.658, 6.879]]}}, "run_times": ["melt and quench on the learned potential PET-MAD-S 1.6 (with VASP's single points, to correct its pressure), 6 runs (97 to 104 atoms): 7,873 to 8,875 s each on 4 vCPUs (AMD EPYC).", "r²SCAN+rVV10 relaxation in VASP, 6 runs (97 to 104 atoms): 266 to 3,216 s each on 16 vCPUs (AMD EPYC, Intel Xeon).", "r²SCAN response to a field in VASP, 4 runs (97 to 100 atoms): 1,732 to 2,848 s each on 16 vCPUs (AMD EPYC).", "r²SCAN+rVV10 force constants in VASP, 4 runs (97 to 100 atoms): 522 to 1,176 s each on 16 vCPUs (AMD EPYC, Intel Xeon).", "r²SCAN+rVV10 elastic constants in VASP, 6 runs (97 to 104 atoms): 957 to 3,424 s each on 16 vCPUs (AMD EPYC, Intel Xeon).", "HSE06 levels in VASP, 4 runs (97 to 100 atoms): 164 to 488 s each on 16 vCPUs (AMD EPYC, Intel Xeon).", "r²SCAN optical spectrum in VASP, 4 runs (97 to 100 atoms): 752 to 1,062 s each on 16 vCPUs (AMD EPYC).", "r²SCAN response to a field in VASP (again, by damped steps, as the Born charges had missed their sum rule) (100 atoms): 1,764 s on 16 vCPUs (Intel Xeon)."]}